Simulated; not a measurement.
{"formula": "YBO2Se", "space_group": "Cmc2_1", "property": "band gap", "method": {"name": "HSE06, without phonons or spin–orbit coupling, but for the values that name the coupling", "program": "dft", "known_error": "In our tests on 150 semiconductors to which it gave 1 to 4 eV, HSE06 missed the measured gap by 0.3 eV on average, and was up to about 1 eV too narrow in ionic ones."}, "notes": ["Coordinates of k are in the reciprocal axes of the conventional cell."], "values": {"band_gap_eV": 3.28, "gap_type": "indirect", "valence_top_at": "Γ", "conduction_bottom_at": "zone-boundary point k = (0, 0, 0.5)", "least_direct_gap_eV": 3.85, "least_direct_gap_at": "zone-boundary point k = (0, 1, 0)", "band_gap_with_spin_orbit_eV": 3.23}, "measured": ["Measured: band gap 3.45 eV (optical)."], "structure": {"cell": {"a": 5.636, "b": 16.49, "c": 4.18}, "sites": [["Y", "4a", 0, 0.1805, 0], ["B", "4a", 0, 0.0403, 0.4118], ["O", "4a", 0, 0.0315, 0.0808], ["O", "4a", 0, 0.116, 0.5155], ["Se", "4a", 0, 0.3101, 0.5077]], "relaxed_in": "r²SCAN", "starting_structure": "a calculated one from the Open Quantum Materials Database"}, "ground_state": {"method": "r²SCAN", "program": "dft", "energy_above_hull_meV_per_atom": 0, "band_gap_eV": 2.77, "magnetic_order": "none"}, "notes_on_the_results": {"notes": ["The gap with spin–orbit coupling is HSE06's, less the 0.05 eV that the coupling takes from the gap in r²SCAN on this structure."]}, "run_times": {"this_property": ["HSE06 single point with band energies (10 atoms, 48 k-points, bands at 2 k-points): 31 s on 16 vCPUs (AMD EPYC).", "r²SCAN+SOC single point with band energies (10 atoms, 48 k-points, with a search for the band edges): 54 s on 16 vCPUs (AMD EPYC).", "Together these used 23 vCPU-minutes.", "Of these, the runs added for a study of the band edges with spin–orbit coupling used 14 vCPU-minutes."]}}